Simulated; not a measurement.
{"material": "amorphous Zr₀.₆Y₀.₄O₁.₈ on monolayer MoS₂", "family": "amorphous insulators on monolayer channels", "design": {"channel": "MoS2", "host": "Zr", "guest": "Y", "share": 0.4, "nitrogen": 0}, "what": "one cell of amorphous Zr₀.₆Y₀.₄O₁.₈", "formula": "Y14Zr21O63", "method": "Quenched from the melt with the learned potential PET-MAD, which also gave the vibrations, and relaxed with its cell in r²SCAN (our DFT code). The gap with vibrations is from one snapshot, so its difference from the gap at rest is noisy. A gap is at Γ. It passes over one filled level for every 20 anions, and up to as many empty ones that are spread over fewer than ten atoms. The optical permittivity is from r²SCAN in VASP.", "check_against_measurements": {"summary": "This method failed its check, against 20 barriers for holes by photoemission on MoS₂ and WS₂ of one or more layers. A change of insulator was 1.31 eV off (root mean square), where 0.5 was allowed and predicting no change gives 1.28. The values were 1.0 eV off, and the worst, one each of TiO₂ and ZnO, 2.5 eV. Three changes of channel on silica were 0.95 eV off, against 0.57. Six conduction edges by internal photoemission were from 0.4 eV too low to 1.4 eV too high. These figures are from before hydrogen was tethered to the anions in the melt. The channel's gap, which the barrier for electrons subtracts, is unchecked, as are the density, the permittivity and the bonds.", "properties": {}}, "caveats": ["By our own rule, a cell is partly crystallised if its cations' strongest Bragg peak is over half a perfect crystal's. Glassy ones have 0.15 to 0.4 of it, and some lie between.", "The hybrid's gaps of these glasses can miss those of real films by about 2 eV either way. Silica's is 9.9 eV against a measured 8.9 (Afanas'ev and Stesmans, 2000)."], "quench_ps": 13.8, "partly_crystallised": false, "density_g_cm3": 5.024, "optical_permittivity_zz": 4.094, "gap_ev": {"r2scan": 4.327, "hse06": 5.388, "dielectric_dependent_pbe0": 6.092, "dielectric_dependent_pbe0_with_vibrations": 5.714}, "cations": {"Y": {"anions_around": 6.714, "median_bond_angstrom": 2.306}, "Zr": {"anions_around": 6.095, "median_bond_angstrom": 2.115}}, "largest_force_left_ev_angstrom": 0.044, "structure_from_learned_potential": {"lattice_angstrom": [[11.258, 0.0, 0.0], [0.0, 11.258, 0.0], [0.0, 0.0, 11.258]], "sites_fractional": [["O", 0.9386, 0.7446, 0.2002], ["O", 0.2294, 0.2921, 0.0779], ["O", 0.7511, 0.1983, 0.9921], ["O", 0.67, 0.917, 0.583], ["Y", 0.3385, 0.7198, 0.3517], ["Zr", 0.5003, 0.2431, 0.7256], ["O", 0.3371, 0.1652, 0.494], ["Y", 0.2851, 0.9822, 0.5279], ["Zr", 0.0773, 0.7774, 0.5138], ["O", 0.351, 0.5816, 0.2124], ["O", 0.5523, 0.1254, 0.5982], ["Y", 0.5972, 0.0808, 0.9912], ["O", 0.1704, 0.4061, 0.2734], ["O", 0.3943, 0.3138, 0.3223], ["O", 0.5952, 0.0848, 0.3507], ["Y", 0.8347, 0.634, 0.6122], ["O", 0.7792, 0.7625, 0.9971], ["O", 0.2192, 0.7707, 0.1955], ["Y", 0.4887, 0.4696, 0.9148], ["Zr", 0.0747, 0.825, 0.1138], ["O", 0.2308, 0.0978, 0.8919], ["O", 0.6747, 0.935, 0.8617], ["Zr", 0.3411, 0.4147, 0.1618], ["O", 0.2619, 0.7391, 0.8189], ["Zr", 0.5191, 0.9467, 0.2502], ["Zr", 0.5123, 0.2121, 0.4356], ["Zr", 0.2261, 0.2709, 0.4023], ["O", 0.9302, 0.2237, 0.2565], ["Y", 0.8326, 0.2829, 0.4371], ["O", 0.9219, 0.4618, 0.4839], ["O", 0.5369, 0.6033, 0.3536], ["O", 0.2142, 0.8895, 0.9959], ["O", 0.3106, 0.501, 0.9983], ["Y", 0.8881, 0.5861, 0.0807], ["Zr", 0.2089, 0.9355, 0.8169], ["Zr", 0.9863, 0.1189, 0.6397], ["Zr", 0.5542, 0.6106, 0.1778], ["O", 0.8676, 0.9729, 0.277], ["Zr", 0.0585, 0.5108, 0.3735], ["O", 0.5162, 0.4379, 0.114], ["O", 0.4376, 0.0488, 0.123], ["Zr", 0.664, 0.7017, 0.8812], ["Zr", 0.7744, 0.9294, 0.4464], ["Y", 0.3183, 0.7024, 0.0386], ["Zr", 0.0247, 0.0663, 0.3397], ["O", 0.6122, 0.3356, 0.8175], ["O", 0.5474, 0.7731, 0.747], ["O", 0.4721, 0.7779, 0.185], ["O", 0.8753, 0.2769, 0.6248], ["O", 0.4612, 0.3557, 0.5749], ["O", 0.0337, 0.1886, 0.0315], ["O", 0.9018, 0.4922, 0.752], ["O", 0.8115, 0.7377, 0.7694], ["O", 0.9567, 0.478, 0.2338], ["O", 0.175, 0.1638, 0.2738], ["Zr", 0.3859, 0.7232, 0.6867], ["Y", 0.183, 0.2899, 0.884], ["O", 0.501, 0.0963, 0.8261], ["O", 0.0551, 0.6705, 0.0041], ["Zr", 0.5512, 0.4991, 0.4924], ["O", 0.4182, 0.5655, 0.7638], ["O", 0.7243, 0.6457, 0.1811], ["O", 0.3911, 0.5997, 0.5376], ["O", 0.3752, 0.9241, 0.7024], ["O", 0.1102, 0.9399, 0.4339], ["O", 0.128, 0.6705, 0.3846], ["O", 0.8753, 0.0813, 0.4808], ["O", 0.646, 0.3411, 0.4284], ["O", 0.1487, 0.4639, 0.7659], ["O", 0.0385, 0.6357, 0.6178], ["O", 0.5148, 0.6601, 0.9871], ["O", 0.9526, 0.4105, 0.0075], ["O", 0.1378, 0.0143, 0.6643], ["O", 0.662, 0.5632, 0.5995], ["O", 0.0697, 0.1957, 0.4757], ["O", 0.3964, 0.909, 0.3796], ["Y", 0.8002, 0.3612, 0.8769], ["Zr", 0.8712, 0.8918, 0.8527], ["O", 0.9233, 0.9283, 0.0196], ["O", 0.7114, 0.5325, 0.9241], ["O", 0.884, 0.0374, 0.7555], ["O", 0.6721, 0.8456, 0.3238], ["Y", 0.2341, 0.0785, 0.0909], ["O", 0.6769, 0.9702, 0.1231], ["Zr", 0.0428, 0.3257, 0.1438], ["Y", 0.3075, 0.4535, 0.6515], ["Zr", 0.5654, 0.9576, 0.7173], ["Y", 0.0816, 0.6456, 0.8168], ["O", 0.8904, 0.7984, 0.4996], ["O", 0.3578, 0.3235, 0.798], ["O", 0.0782, 0.993, 0.181], ["O", 0.0431, 0.8435, 0.8035], ["Y", 0.8768, 0.0968, 0.1003], ["O", 0.0672, 0.2511, 0.7328], ["O", 0.2527, 0.7852, 0.5594], ["Zr", 0.7809, 0.8293, 0.1762], ["Zr", 0.0124, 0.4044, 0.6474], ["O", 0.1612, 0.4183, 0.5108]]}, "structure_after_r2scan": {"lattice_angstrom": [[11.042, 0.346, 0.104], [0.346, 10.977, 0.417], [0.104, 0.417, 11.394]], "sites_fractional": [["O", 0.9415, 0.7168, 0.2102], ["O", 0.2313, 0.2926, 0.0644], ["O", 0.7555, 0.1836, 0.9781], ["O", 0.6909, 0.8874, 0.6058], ["Y", 0.3579, 0.7081, 0.3457], ["Zr", 0.4985, 0.245, 0.7258], ["O", 0.3512, 0.155, 0.4943], ["Y", 0.2586, 0.9833, 0.5295], ["Zr", 0.0662, 0.7479, 0.5086], ["O", 0.3793, 0.5686, 0.2043], ["O", 0.5716, 0.1203, 0.6091], ["Y", 0.5885, 0.0888, 0.9977], ["O", 0.1831, 0.4181, 0.2617], ["O", 0.3989, 0.3002, 0.3163], ["O", 0.6041, 0.0666, 0.372], ["Y", 0.7966, 0.6888, 0.6294], ["O", 0.7144, 0.7186, 0.0842], ["O", 0.1806, 0.7144, 0.1945], ["Y", 0.4973, 0.4734, 0.9099], ["Zr", 0.0616, 0.8249, 0.0844], ["O", 0.2338, 0.1033, 0.8973], ["O", 0.6685, 0.9207, 0.8819], ["Zr", 0.3473, 0.4038, 0.1508], ["O", 0.2785, 0.7541, 0.8438], ["Zr", 0.5112, 0.9432, 0.2575], ["Zr", 0.5215, 0.2143, 0.438], ["Zr", 0.2279, 0.2697, 0.402], ["O", 0.9245, 0.2245, 0.2526], ["Y", 0.8341, 0.4098, 0.3699], ["O", 0.9728, 0.5488, 0.4404], ["O", 0.5429, 0.6045, 0.3394], ["O", 0.2241, 0.8891, 0.0181], ["O", 0.3133, 0.5086, 0.9956], ["Y", 0.8738, 0.565, 0.0691], ["Zr", 0.2165, 0.9491, 0.8264], ["Zr", 0.9804, 0.1476, 0.6225], ["Zr", 0.5759, 0.5807, 0.167], ["O", 0.8595, 0.975, 0.286], ["Zr", 0.0779, 0.5825, 0.2895], ["O", 0.5259, 0.4116, 0.0988], ["O", 0.4327, 0.0653, 0.1331], ["Zr", 0.6629, 0.72, 0.9089], ["Zr", 0.758, 0.9559, 0.4495], ["Y", 0.325, 0.7015, 0.0462], ["Zr", 0.0216, 0.059, 0.3437], ["O", 0.6107, 0.3329, 0.8139], ["O", 0.5618, 0.7557, 0.7554], ["O", 0.4617, 0.791, 0.1835], ["O", 0.9212, 0.3141, 0.5318], ["O", 0.4679, 0.3594, 0.5695], ["O", 0.0386, 0.1766, 0.0357], ["O", 0.8487, 0.4888, 0.7144], ["O", 0.8315, 0.7492, 0.8192], ["O", 0.9657, 0.4647, 0.218], ["O", 0.1611, 0.1719, 0.2641], ["Zr", 0.3859, 0.7273, 0.6916], ["Y", 0.1536, 0.2964, 0.876], ["O", 0.4977, 0.0884, 0.8302], ["O", 0.041, 0.6625, 0.0004], ["Zr", 0.5675, 0.5053, 0.4857], ["O", 0.4026, 0.5602, 0.761], ["O", 0.7345, 0.5028, 0.2104], ["O", 0.4147, 0.6244, 0.5389], ["O", 0.3833, 0.9275, 0.6933], ["O", 0.1122, 0.9096, 0.4275], ["O", 0.1841, 0.6396, 0.4209], ["O", 0.8876, 0.0698, 0.4867], ["O", 0.6441, 0.3482, 0.4132], ["O", 0.1347, 0.4768, 0.7515], ["O", 0.9983, 0.6551, 0.6516], ["O", 0.5123, 0.6535, 0.9901], ["O", 0.9655, 0.4025, 0.9901], ["O", 0.1314, 0.0321, 0.6847], ["O", 0.7223, 0.5577, 0.5187], ["O", 0.1107, 0.1416, 0.4786], ["O", 0.3869, 0.8998, 0.3888], ["Y", 0.8162, 0.3554, 0.8625], ["Zr", 0.8663, 0.9211, 0.8574], ["O", 0.8866, 0.9126, 0.0401], ["O", 0.7198, 0.5363, 0.9273], ["O", 0.8673, 0.0552, 0.7377], ["O", 0.6699, 0.8338, 0.3391], ["Y", 0.2286, 0.0759, 0.0955], ["O", 0.6684, 0.9753, 0.1386], ["Zr", 0.0561, 0.314, 0.1473], ["Y", 0.3003, 0.462, 0.636], ["Zr", 0.5659, 0.9571, 0.7197], ["Y", 0.0984, 0.6645, 0.8185], ["O", 0.8844, 0.8055, 0.4883], ["O", 0.3403, 0.3161, 0.7808], ["O", 0.0682, 0.9763, 0.1845], ["O", 0.0488, 0.8736, 0.8645], ["Y", 0.873, 0.1017, 0.1122], ["O", 0.9982, 0.2783, 0.7481], ["O", 0.2112, 0.7748, 0.6205], ["Zr", 0.7835, 0.8323, 0.2036], ["Zr", 0.9966, 0.4468, 0.6227], ["O", 0.1723, 0.3803, 0.5267]]}, "run_times": ["r²SCAN and HSE06 on the channel in our DFT code, 2 runs (3 to 12 atoms): 8 to 30 s each on 16 vCPUs (AMD EPYC, Intel Xeon).", "melt, quench and vibrations of the glass with PET-MAD, 6 runs (98 atoms): 1,517 to 1,562 s each on 4 vCPUs (AMD EPYC).", "r²SCAN relaxation of the glass in our DFT code, 6 runs (98 atoms): 111 to 409 s each on 16 vCPUs (AMD EPYC).", "levels of the glass in our DFT code, once with HSE06 and twice with dielectric-dependent PBE0, 6 runs (98 atoms): 197 to 481 s each on 16 vCPUs (AMD EPYC, Intel Xeon).", "melt and quench of the film with PET-MAD, 16 runs (124 atoms): 1,610 to 2,078 s each on 4 vCPUs (AMD EPYC).", "relaxation of the sheet on the film with PET-MAD and D3, 16 runs (160 atoms): 314 to 682 s each on 4 vCPUs (AMD EPYC, Intel Xeon).", "r²SCAN+rVV10 relaxation of the stack in our DFT code, 16 runs (160 atoms): 63 to 151 s each on 16 vCPUs (AMD EPYC, Intel Xeon)."]}